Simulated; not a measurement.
{"formula": "TiFe4Ni15", "space_group": "P4/mmm", "property": "Bader charges", "method": {"name": "r²SCAN, with Bader's analysis of the density", "program": "our DFT code", "known_error": "In our tests on over 100 crystals, our DFT code's and VASP's mean charges of an element differed by 0.01 e in the median, and by about 0.3 e at most, in perchlorates, where our DFT code's match a calculation with all the electrons."}, "notes": ["Sites are numbered by element in the order of the structure's list, and are given only where an element's atoms differ by 0.05 e or more.", "A Bader charge is not an oxidation state: in a salt it's usually smaller, and in an alloy it also counts how the atoms share the space.", "Our own script averages the atoms' charges, and gives any maximum of the density on a bond between two like atoms of a non-metal or metalloid to those atoms.", "Electrons between the atoms, as in an electride, count as an atom's unless the density has a maximum there.", "The remaining notes are on the crystal's structure and ground state.", "r²SCAN puts the magnetic metals Cr, Fe and Co too low in energy beside many of their compounds, so one that has been made can seem unstable, most of all where that element is among its competing phases.", "r²SCAN can give a metal moments that are too large, or that the real one lacks, and can choose the wrong order."], "caution": "The crystal's structure or ground state is in some doubt; see the notes after the results.", "structure": {"cell": {"a": 3.527, "c": 17.643}, "sites": [["Ti", "1a", 0, 0, 0], ["Fe", "2g", 0, 0, 0.2029], ["Fe", "2g", 0, 0, 0.4008], ["Ni", "1c", 0.5, 0.5, 0], ["Ni", "2e", 0, 0.5, 0.5], ["Ni", "2h", 0.5, 0.5, 0.2018], ["Ni", "2h", 0.5, 0.5, 0.4007], ["Ni", "4i", 0, 0.5, 0.1032], ["Ni", "4i", 0, 0.5, 0.3015]], "relaxed_in": "r²SCAN", "starting_structure": "a calculated one from the Alexandria database"}, "values": {"mean_charges_e": {"Ti": 1.45, "Fe": 0.53, "Ni": -0.24}, "charges_of_unlike_sites_e": {"Ni1": -0.5, "Ni2": -0.18, "Ni3": -0.18, "Ni4": -0.17, "Ni5": -0.33, "Ni6": -0.18}, "mean_basin_volumes_Å3": {"Ti": 8.8, "Fe": 10.1, "Ni": 11.3}}, "ground_state": {"method": "r²SCAN", "program": "our DFT code", "energy_above_hull_meV_per_atom": 14, "magnetic_order": "ferromagnetic", "kind_of_order_is_decided_in_this_method": false}, "notes_on_the_results": {"notes": ["The remaining notes are on the crystal's structure and ground state.", "The magnetic order is undecided, since the lowest states are too close to rank with confidence."]}, "run_times": {"this_property": ["Our DFT code, r²SCAN single point with Bader charges (20 atoms, 968 k-points, spin-polarised): 4.4 min on 16 vCPUs (Intel Xeon)."]}}